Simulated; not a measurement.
{"formula": "Zr5CAs3", "space_group": "P6_3/mcm", "property": "optical response and colour of a metal", "method": {"name": "r²SCAN", "program": "dft", "known_error": "In our tests on 21 metals, its reflectance near 633 nm missed the measured one by 4 percentage points in the median, but by 19 to 28 in copper, TiN and AuAl₂, and in an earlier test by 38 in VN."}, "notes": ["The spectrum is that of independent particles, without local fields or spin–orbit coupling. The free electrons' damping isn't calculated, but taken as 0.1 eV. The transitions between bands are smeared by 0.1 eV, and their lifetimes, which would smooth peaks and dips, are left out.", "A reflectance is a flat surface's at normal incidence, and the colour is that of its mirror reflection in daylight. They and ε are means over polarisations. The film is free-standing and has that mean ε, and the sunlight is AM1.5G. The sphere is far smaller than the wavelength, and a value for a range is a mean over photon energy.", "The lowest plasmon is taken as the first energy at which ε₁ rises through zero with an ε₂ under 2, or under 5 if that zero is sharp. The strongest peak of energy loss can lie far higher. Over 8 eV ε₁ often grazes zero, so the plasmon can be many eV wide, and another zero could have counted. Its energy hasn't been tested against measurement."], "values": {"unscreened_plasma_energy_of_free_electrons_eV": 2.51, "least_unscreened_plasma_energy_over_polarisations_eV": 2.01, "polarisation_of_plasmon_and_onset": "along c", "lowest_plasmon_eV": 19.2, "interband_onset_eV": null, "reflectance_percent": {"450 nm": 50, "550 nm": 52, "633 nm": 55, "650 nm": 56}, "permittivity_at_633_nm": {"ε1": 0.16, "ε2": 22}, "interband_ε2": {"0.5 eV": 67, "0.75 eV": 38, "1 eV": 37, "1.25 eV": 29, "1.5 eV": 28, "2 eV": 21, "3 eV": 15, "5 eV": 11}, "colour_CIELAB": {"L*": 77, "a*": 2, "b*": 3, "C*": 4}, "sunlight_absorbed_by_an_opaque_piece_percent": 44, "daylight_through_a_10_nm_film_percent": 24, "width_of_hyperbolic_range_eV": 0.0, "absorption_of_a_small_sphere_in_water_um2_per_um3": {"400 to 700 nm": 14, "700 to 1350 nm": 4.5}, "mean_interband_ε2_from_800_to_2500_nm": 37}, "structure": {"cell": {"a": 7.947, "c": 5.732}, "sites": [["Zr", "4d", "1/3", "2/3", 0], ["Zr", "6g", 0.232, 0, 0.25], ["C", "2b", 0, 0, 0], ["As", "6g", 0.5974, 0, 0.25]], "relaxed_in": "r²SCAN", "starting_structure": "a guess, made by putting other elements into another crystal's structure, and relaxing or resizing it with learned potentials"}, "ground_state": {"method": "r²SCAN", "program": "dft", "energy_above_hull_meV_per_atom": 56, "magnetic_order": "none"}, "notes_on_the_results": {"notes": ["The free electrons' plasma energy is 2.51 eV (2.0 across c and 3.3 along c). The plasmon is given for light polarised along c, where the crystal conducts best. That polarisation's ε₁ first rises through zero at 1.31 eV, but with an ε₂ of 23 that is too damped to count as a plasmon. The lowest zero that is sharp, or has little loss, is the plasmon at 19.20 eV.", "For light polarised along c, the ε₂ of the transitions between bands is already over 1 at 0.3 eV, the lowest energy that is looked at, so no onset is given. A clear window, in which it stays under 1 just above the plasmon, is looked for only where the plasmon lies under 5 eV.", "At 633 nm, by axis, ε is −2.0 + 22i across c and 4.5 + 20i along c. Depending on the polarisation, it reflects 57% across c and 51% along c, a contrast of 6 points.", "The absorption of a small sphere of it in water has no strong, clear peak between 0.5 and 5 eV, but rises to 41 μm² per μm³ by 5 eV. The sphere's plasmon needs ε₁ near −3.5 and a small ε₂.", "From 4.96 eV to 6.03 eV, ε₁ is negative for one polarisation and positive for another, and that is the widest of several such stretches. But to count as hyperbolic it has to be larger in size than ε₂ in both, and no such range is 0.05 eV wide. Within that stretch it comes nearest at 5.41 eV, where ε is 2.1 + 10i across c and −1.9 + 9.4i along c."]}, "run_times": {"this_property": ["r²SCAN single point with independent-particle optics (18 atoms, 288 k-points, 254 bands, k·p interpolation between the k-points): 3.7 min on 4 vCPUs (Intel Xeon)."]}}